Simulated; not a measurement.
{"formula": "BaCuScSe3", "space_group": "Cmcm", "property": "core-level binding energy in X-ray photoemission", "of": {"line": "Ba 3d5/2"}, "method": {"name": "HSE06 without the valence electrons' spin–orbit coupling, with a core electron taken out of one atom in a supercell of 36 atoms, and the valence electrons relaxed (ΔSCF)", "program": "dft", "known_error": "In our tests without moments, this calculation in HSE06 put 15 measured lines of elements past Ti too low by 0.4 to 2.8 eV, and in our runs it put the 3d lines of Ba and Cs about 5 eV below estimates that add r²SCAN's shift to the metal's measured line, so only differences between one element's crystals should be set against measurements."}, "notes": ["The hole leaves the supercell charged. The DFT code adds 0.28 eV for its periodic images, with the electrons' permittivity of 6.7 to 8.4 that it gives in r²SCAN.", "Counted from the valence band's top, an energy tells as much of that top as of the atom's charge, and a spectrum that is counted from the Fermi level would lie higher.", "The energies are the calculation's own, with no measured line to set their scale. In the supercell, the DFT code's search for a lower state of the electrons was off. Satellites, vibrations and surfaces are left out.", "The remaining notes are on the crystal's structure and ground state.", "r²SCAN puts Cu's and Ag's filled d levels too high, so such a compound's gap is typically 0.6 to 1.1 eV too narrow, and can close."], "structure": {"cell": {"a": 4.061, "b": 13.928, "c": 10.247}, "sites": [["Ba", "4c", 0, 0.2525, 0.25], ["Cu", "4c", 0, 0.5329, 0.25], ["Sc", "4a", 0, 0, 0], ["Se", "4c", 0, 0.9345, 0.25], ["Se", "8f", 0, 0.3709, 0.5532]], "relaxed_in": "r²SCAN", "starting_structure": "a calculated one, made by putting other elements into a structure from the Materials Project or the Crystallography Open Database and relaxing it with the learned potential PET-OMat"}, "values": {"binding_energy_from_the_valence_band_top_eV": 775.78, "counted_from": "the valence band's top"}, "ground_state": {"method": "r²SCAN", "program": "dft", "energy_above_hull_meV_per_atom": 0, "magnetic_order": "none"}, "notes_on_the_results": {"notes": ["The same calculation in plain r²SCAN gives 778.99 eV. Part of that difference is the core's own, and alike in all of the element's crystals."]}, "run_times": {"this_property": ["HSE06 single point (12 atoms, 24 k-points): 20 s on 16 vCPUs (Intel Xeon).", "r²SCAN DFPT permittivity and Born charges with their ground state (12 atoms, 120 k-points, further k-points of its own for the field's response): 53 s on 16 vCPUs (AMD EPYC).", "pydefect, image-charge correction: 3 s on 4 vCPUs (AMD EPYC).", "HSE06 ΔSCF core-level binding energy from a ground state and a spin-polarised core-hole run (36 atoms, 8 k-points): 14 min on 32 vCPUs (AMD EPYC).", "r²SCAN single point (12 atoms, 24 k-points): 7 s on 4 vCPUs (Intel Xeon).", "r²SCAN ΔSCF core-level binding energy from a ground state and a spin-polarised core-hole run (36 atoms, 8 k-points): 95 s on 16 vCPUs (AMD EPYC).", "Together these used 8.2 vCPU-hours."]}}